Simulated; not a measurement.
{"formula": "Cs4In2S5", "space_group": "P-1", "property": "electric field gradients and quadrupole couplings", "method": {"name": "r²SCAN+rVV10", "program": "dft", "known_error": "In our tests on 74 crystals, 83 quadrupole couplings of various elements lay typically 10% from the measured ones, and within 25% four times in five, though small ones can be far off."}, "notes": ["The gradients are for atoms at rest. Vzz is the tensor's principal value of largest size. A coupling is the size of eQVzz/h, for the isotope's tabulated quadrupole moment Q (Stone, IAEA, INDC(NDS)-0833, 2021). A site's number counts its element's sites in the structure's order.", "Spin–orbit coupling is left out, which can move the gradients at and beside In. In our tests it moved some heavy elements' by next to nothing, and Bi's in Bi₂Se₃ by over half.", "The remaining notes are on the crystal's structure and ground state.", "The gap in r²SCAN+rVV10 is typically 20 to 30% too narrow, by our tests."], "caution": "Some of these results are doubtful; see the notes after them.", "values": {"sites": {"Cs1": {"Vzz_1e21_V_per_m2": 5.63, "asymmetry": 0.51, "isotope": "133Cs", "quadrupole_coupling_size_MHz": 0.467, "highest_NQR_line_MHz": 0.097}, "Cs2": {"Vzz_1e21_V_per_m2": 2.91, "asymmetry": 1.0, "isotope": "133Cs", "quadrupole_coupling_size_MHz": 0.241, "highest_NQR_line_MHz": 0.046}, "Cs3": {"Vzz_1e21_V_per_m2": 8.65, "asymmetry": 0.39, "isotope": "133Cs", "quadrupole_coupling_size_MHz": 0.717, "highest_NQR_line_MHz": 0.151}, "Cs4": {"Vzz_1e21_V_per_m2": -6.41, "asymmetry": 0.41, "isotope": "133Cs", "quadrupole_coupling_size_MHz": 0.532, "highest_NQR_line_MHz": 0.112}, "In1": {"Vzz_1e21_V_per_m2": -11.5, "asymmetry": 0.67, "Vzz_axis": "towards a neighbouring S", "isotope": "115In", "quadrupole_coupling_size_MHz": 215, "highest_NQR_line_MHz": 34.5}, "In2": {"Vzz_1e21_V_per_m2": -9.44, "asymmetry": 0.54, "Vzz_axis": "towards a neighbouring S", "isotope": "115In", "quadrupole_coupling_size_MHz": 176, "highest_NQR_line_MHz": 28.6}, "S1": {"Vzz_1e21_V_per_m2": 12.1, "asymmetry": 0.25, "isotope": "33S", "quadrupole_coupling_size_MHz": 20.3, "highest_NQR_line_MHz": 10.3}, "S2": {"Vzz_1e21_V_per_m2": 11.6, "asymmetry": 0.13, "isotope": "33S", "quadrupole_coupling_size_MHz": 19.5, "highest_NQR_line_MHz": 9.79}, "S3": {"Vzz_1e21_V_per_m2": -8.44, "asymmetry": 0.88, "isotope": "33S", "quadrupole_coupling_size_MHz": 14.2, "highest_NQR_line_MHz": 7.94}, "S4": {"Vzz_1e21_V_per_m2": -9.83, "asymmetry": 0.75, "isotope": "33S", "quadrupole_coupling_size_MHz": 16.5, "highest_NQR_line_MHz": 8.99}, "S5": {"Vzz_1e21_V_per_m2": -9.23, "asymmetry": 0.46, "isotope": "33S", "quadrupole_coupling_size_MHz": 15.5, "highest_NQR_line_MHz": 8.01}}}, "structure": {"cell": {"a": 7.738, "b": 9.718, "c": 11.177, "alpha": 73.41, "beta": 69.43, "gamma": 84.21}, "sites": [["Cs", "2i", 0.0076, 0.2885, 0.4084], ["Cs", "2i", 0.0413, 0.6863, 0.0468], ["Cs", "2i", 0.2649, 0.9734, 0.1618], ["Cs", "2i", 0.3681, 0.3239, 0.5957], ["In", "2i", 0.3827, 0.9106, 0.6675], ["In", "2i", 0.4664, 0.497, 0.1587], ["S", "2i", 0.2278, 0.0172, 0.8455], ["S", "2i", 0.2422, 0.608, 0.3149], ["S", "2i", 0.2904, 0.0099, 0.4629], ["S", "2i", 0.3204, 0.6453, 0.7295], ["S", "2i", 0.3348, 0.3494, 0.0603]], "relaxed_in": "r²SCAN+rVV10", "starting_structure": "a calculated one from the Materials Project"}, "ground_state": {"method": "r²SCAN+rVV10", "program": "dft", "energy_above_hull_meV_per_atom": 0, "magnetic_order": "none"}, "notes_on_the_results": {"notes": ["By Löwdin's projections, In1's p orbital along the axis of Vzz holds 0.56 electrons, and the two across it 0.51 each on average; In2's p orbital along the axis of Vzz holds 0.55 electrons, and the two across it 0.52 each on average. These counts move charge from anions to cations, so they compare only between sites with like neighbours, and to about 0.03 electron. In our tests an imbalance of under 0.2 electron followed the gradient poorly.", "Where the asymmetry is near 1, Vzz's sign and axis say little."]}, "run_times": {"this_property": ["r²SCAN+rVV10 single point with electric field gradients (22 atoms, 60 k-points): 22 s on 16 vCPUs (AMD EPYC).", "r²SCAN+rVV10 single point (22 atoms, 60 k-points): 35 s on 16 vCPUs (AMD EPYC).", "Together these used 15 vCPU-minutes."]}}